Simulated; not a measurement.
{"formula": "Ba3CePu2O9", "space_group": "P-3m1", "property": "band gap", "method": {"name": "HSE06, without phonons or spin–orbit coupling", "program": "dft", "known_error": "We have no test on such magnets, and in our tests on four magnetic dioxides of actinides HSE06 missed the measured gap by 0.3 eV on average."}, "notes": ["Spin–orbit coupling, which is left out, splits a partly filled f shell, and may change this gap markedly.", "The remaining notes are on the crystal's structure and ground state.", "A partly filled 5f shell has several states in r²SCAN, and a calculation can end in one that is up to 0.1 eV per atom above the lowest, with another gap and another ranking of the magnetic orders.", "r²SCAN puts the filled 5f levels of plutonium too high and the empty ones too low, so the real gap may be much wider than r²SCAN's, as it was by 1.5 to 2 eV in our tests of three dioxides.", "r²SCAN can choose the wrong magnetic order, or give one to a crystal that really has none."], "caution": "The crystal's structure or ground state is in some doubt; see the notes after the results.", "structure": {"cell": {"a": 6.238, "c": 7.632}, "sites": [["Ba", "1a", 0, 0, 0], ["Ba", "2d", "1/3", "2/3", 0.3313], ["Ce", "1b", 0, 0, 0.5], ["Pu", "2d", "1/3", "2/3", 0.8346], ["O", "3e", 0.5, 0, 0], ["O", "6i", 0.1677, 0.8323, 0.6692]], "relaxed_in": "r²SCAN", "starting_structure": "a calculated one from the Alexandria database"}, "values": {"band_gap_eV": 3.18, "gap_type": "indirect, but nearly direct", "valence_top_at": "Γ", "conduction_bottom_at": "L", "least_direct_gap_eV": 3.19, "least_direct_gap_at": "Γ", "band_gap_with_spin_orbit_eV": null}, "ground_state": {"method": "r²SCAN", "program": "dft", "energy_above_hull_meV_per_atom": 45, "band_gap_eV": 0.57, "band_gap_with_spin_orbit_eV": 0.7, "magnetic_order": "antiferromagnetic"}, "notes_on_the_results": {"notes": ["HSE06 with spin–orbit coupling isn't set up here for magnets. The change that the coupling makes in r²SCAN would leave a gap of 3.31 eV, but what it does to this partly filled shell there needn't hold in HSE06.", "The remaining notes are on the crystal's structure and ground state.", "The ground state's moments on plutonium are the spins alone, without the orbital moments that spin–orbit coupling brings. The real moments on plutonium, and their order, may be quite different, or they may vanish."]}, "run_times": {"this_property": ["HSE06 single point with band energies, 2 runs (15 atoms, 36 k-points, bands at 3 k-points, spin-polarised): 2.4 to 3.5 min each on 16 vCPUs (Intel Xeon).", "PBEsol+U single point, 2 runs (15 atoms, 18 k-points, spin-polarised): 45 to 47 s each on 4 vCPUs (Intel Xeon).", "PBEsol+U search for the lowest filling of the orbitals (15 atoms, 18 k-points, spin-polarised, light settings): 75 s on 4 vCPUs (Intel Xeon).", "Together these used 1.8 vCPU-hours."]}}